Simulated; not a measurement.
{"formula": "LaOs2", "space_group": "P6_3/mmc", "property": "relaxed structure and ground state", "method": {"name": "r²SCANh", "program": "dft", "in_general": "The crystal is relaxed with density functional theory in a plane-wave PAW code, using r²SCANh, a hybrid of r²SCAN with a tenth of exact exchange, with spin. DFT starts from a learned potential's guess (PET-MAD or PET-OMat) where that lies near the starting structure, and from the starting structure too where the guess goes far. A few collinear magnetic orders are tried wherever a moment survives, and the relaxation keeps the starting symmetry unless such an order lowers it. All this is at 0 K, for perfectly ordered crystals, without zero-point energy, spin–orbit coupling, a Hubbard U or long-range dispersion forces. Here r²SCAN relaxes each crystal first and searches its magnetic orders. r²SCANh then relaxes it again on a coarser k-mesh, and its energy is corrected to the usual mesh by the change that r²SCAN shows between the two. That leaves an error of about 2 meV per atom in an insulator, and up to 20 in a metal. Where both functionals give a crystal no moments and a gap of over 0.15 eV, and r²SCAN shows that the coarser mesh displaces its structure, that is corrected in the same way."}, "notes": ["r²SCANh began from r²SCAN's result, and ran on a coarser k-mesh. Its energy is corrected to the usual mesh by the change that r²SCAN shows between the two, which in a metal leaves it uncertain by 5 to 20 meV per atom."], "values": {"volume_Å3_per_atom": 19.07, "density_g_per_cm3": 15.08, "formation_energy_eV_per_atom": -0.049, "band_gap_eV": 0.0, "magnetic_order": "ferromagnetic", "net_spin_moment_μB_per_formula_unit": 0.34, "largest_atomic_spin_moment_μB": 0.21}, "structure": {"cell": {"a": 5.312, "c": 9.362}, "sites": [["La", "4f", "1/3", "2/3", 0.0646], ["Os", "2a", 0, 0, 0], ["Os", "6h", 0.8312, 0.6624, 0.25]], "relaxed_in": "r²SCANh", "starting_structure": "a calculated one from the Materials Project", "before_relaxation": {"space_group": "P6_3/mmc", "cell": {"a": 5.346, "c": 9.327}, "sites": [["La", "4f", "1/3", "2/3", 0.0651], ["Os", "2a", 0, 0, 0], ["Os", "6h", 0.8308, 0.6616, 0.25]]}}, "notes_on_the_results": {"notes": ["Relaxed LaOs₂: space group P6_3/mmc, 12 atoms in the primitive cell, 19.07 Å³ per atom, 15.08 g/cm³", "Neighbours: La has 12 Os (3 at 3.13, 6 at 3.17 and 3 at 3.31 Å) and 4 La (3 at 3.30 and 1 at 3.47 Å). Os1 has 6 Os at 2.81 Å and 6 La at 3.13 Å [icosahedron]. Os2 has 6 Os (2 at 2.62, 2 at 2.69 and 2 at 2.81 Å) and 6 La (4 at 3.17 and 2 at 3.31 Å) [icosahedron].", "Formation energy: −0.049 eV per atom, from double hcp La (space group P6_3/mmc) and hcp Os (space group P6_3/mmc).", "Magnetism: ferromagnetic, with a net moment of 0.34 μB per formula unit (μ₀M = 0.069 T). The moments within atomic spheres, whose radii are about 0.4 of each atom's shortest bond and so grow with it, are Os1 0.06, Os2 0.21 μB. r²SCAN gives smaller moments or none. These came from a start with parallel high spins in r²SCANh, which ended 5 meV per atom below its run from r²SCAN's state, before any atom moved. Opposed spins of that size weren't tried, so they may lie lower.", "r²SCAN had relaxed the crystal to 19.17 Å³ per atom.", "Band gap (r²SCANh): none, so it is a metal."]}, "run_times": {"this_calculation": ["r²SCAN single point, 12 runs (12 atoms): from 11 s (75 k-points) to 40 s (600 k-points) on 4 vCPUs (Intel Xeon), summing to 5.4 min.", "r²SCAN single point, 6 runs (spin-polarised): from 15 s to 55 s (both of those: 12 atoms, 600 k-points) on 16 vCPUs, summing to 2.7 min.", "r²SCAN relaxation, 2 runs (12 atoms): 12 s (245 k-points, 7 steps) and 31 s (486 k-points, 4 steps) on 16 vCPUs.", "r²SCANh single point, 3 runs (12 atoms, 75 k-points): from 76 s to 3.9 min (spin-polarised) on 16 vCPUs (AMD EPYC), summing to 8.2 min.", "r²SCANh relaxation, 2 runs (12 atoms, 75 k-points, 5 steps): 4.2 min and 14 min (spin-polarised) on 16 vCPUs.", "Together these used 8.4 vCPU-hours."]}}